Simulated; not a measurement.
{"formula": "Y5Ru4Sn", "space_group": "P4/mmm", "property": "Bader charges", "method": {"name": "r²SCAN, with Bader's analysis of the density", "program": "our DFT code", "known_error": "In our tests on over 100 crystals, our DFT code's and VASP's mean charges of an element differed by 0.01 e in the median, and by about 0.3 e at most, in perchlorates, where our DFT code's match a calculation with all the electrons."}, "notes": ["Sites are numbered by element in the order of the structure's list, and are given only where an element's atoms differ by 0.05 e or more.", "A Bader charge is not an oxidation state: in a salt it's usually smaller, and in an alloy it also counts how the atoms share the space.", "Our own script averages the atoms' charges, and gives any maximum of the density on a bond between two like atoms of a non-metal or metalloid to those atoms.", "Electrons between the atoms, as in an electride, count as an atom's unless the density has a maximum there.", "The values leave out spin–orbit coupling."], "structure": {"cell": {"a": 3.432, "c": 17.789}, "sites": [["Y", "1a", 0, 0, 0], ["Y", "2g", 0, 0, 0.1885], ["Y", "2g", 0, 0, 0.3753], ["Ru", "2h", 0.5, 0.5, 0.0952], ["Ru", "2h", 0.5, 0.5, 0.2861], ["Sn", "1d", 0.5, 0.5, 0.5]], "relaxed_in": "r²SCAN", "starting_structure": "a calculated one from the Alexandria database"}, "values": {"mean_charges_e": {"Y": 1.51, "Ru": -1.6, "Sn": -1.14}, "charges_of_unlike_sites_e": {"Ru1": -1.52, "Ru2": -1.68}, "mean_basin_volumes_Å3": {"Y": 15.0, "Ru": 25.5, "Sn": 32.6}}, "ground_state": {"method": "r²SCAN", "program": "our DFT code", "energy_above_hull_meV_per_atom": 62, "magnetic_order": "none"}, "run_times": {"this_property": ["Our DFT code, r²SCAN single point with Bader charges (10 atoms, 392 k-points): 49 s on 4 vCPUs (Intel Xeon)."]}}